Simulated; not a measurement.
{"formula": "FeAsS", "space_group": "P2_1/c", "property": "self-trapping of a carrier as a small polaron", "of": {"carrier": "electron"}, "method": {"name": "r²SCAN supercell at one k-point, searched from several distortions in PBEsol, with the carrier's self-interaction avoided by taking its energy from an orbital of the distorted, neutral cell and its forces from a run with a twentieth of it, and corrected for the cell's size", "program": "VASP 6.6.1, with our DFT code for the permittivities, and pydefect 0.10.1 for the correction", "known_error": "In 34 cases in oxides and halides, of which only three were free holes, it agreed with measurement on whether a carrier traps itself."}, "caution": "Some of these results are doubtful; see the notes after them.", "values": {"trapping_energy_eV": null}, "structure": {"cell": {"a": 5.697, "b": 5.643, "c": 5.714, "beta": 111.72}, "sites": [["Fe", "4e", 0.2126, 0.0087, 0.2038], ["As", "4e", 0.3527, 0.6304, 0.1288], ["S", "4e", 0.1523, 0.1304, 0.8225]], "relaxed_in": "r²SCAN", "starting_structure": "a measured one from the Crystallography Open Database"}, "ground_state": {"method": "r²SCAN", "program": "our DFT code", "energy_above_hull_meV_per_atom": 5, "magnetic_order": "none"}, "notes_on_the_results": {"notes": ["The supercell has 72 atoms, and its images lie 10.7 Å apart. In that cell, at one mean-value k-point, away from Γ, VASP relaxed two starting distortions with PBEsol, in which none gave a state that counts as trapped, and then the likeliest of them with r²SCAN. In r²SCAN, at that k-point, the undistorted cell's lowest empty orbital is 88% on Fe and 10% on S, counting only what lies within spheres about the atoms, which would miss much of it if it is s-like. The electron's level is the energy of the lowest empty orbital of the distorted, neutral cell.", "Self-trapping energy: not settled, since from one starting structure its level reached the other band edge, which a semilocal gap puts too near, and the method can't follow it there.", "In the lowest localised structure that was reached in r²SCAN, by a relaxation that didn't finish, the electron costs 0.52 eV more than a free one at the conduction-band bottom, and its level lies 0.24 eV below that edge. That energy includes anything that the crystal would gain by the same distortion without the electron. These numbers, and the structure below, are only for information and may be wrong.", "The carrier is shared by two Fe that were already bonded, and hold 24% of its orbital each. Their bond lengthens from 2.67 to 3.02 Å. The first Fe's 3 bonds to S, of 2.18 to 2.21 Å, lengthen by between 0.05 and 0.15 Å, and its 3 bonds to As, of 2.37 to 2.40 Å, shorten by between 0.04 and 0.14 Å.", "These energies already include pydefect's correction for the cell's small size, mostly for the ions' polarisation beyond it. It lowers the electron's energy by 0.02 eV and deepens its level by 0.05 eV, but those parts depend on the supercell. The correction uses a high-frequency permittivity of 20 to 22 by axis, and a static permittivity of 29 to 33 by axis.", "The remaining notes are on the crystal's structure and ground state.", "At its size, the gap in r²SCAN is typically 20 to 40% too narrow, by our tests, and can be under half the real one."]}, "run_times": {"this_property": ["Our DFT code, r²SCAN single point (12 atoms, 48 k-points): 8 s on 4 vCPUs (AMD EPYC).", "Our DFT code, r²SCAN DFPT Γ-point phonons, permittivity and Born charges with their ground state (12 atoms, 150 k-points, further k-points of its own for the field's response): 57 s on 16 vCPUs (AMD EPYC).", "pydefect, finite-size charge corrections, 2 runs: 2 to 3 s each on 4 vCPUs (AMD EPYC)."]}}